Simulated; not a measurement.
{"formula": "Ag2PdSn", "space_group": "F-43m", "property": "orbital make-up of the electronic states", "method": {"name": "r²SCAN, with Löwdin's projections of the states", "program": "our DFT code", "known_error": "In our tests on 61 crystals, our DFT code and VASP agreed within 0.05 eV on a centre and 1 point on a share nine times in ten, but another choice of orbitals often changes a share by 10 to 60% of itself, and typically moves a centre by 0.1 eV, or by 0.3 for an early metal's d and 0.7 for a metal's p."}, "notes": ["Our DFT code projects the states on free atoms' orbitals, made orthogonal by Löwdin's method, and our own script averages over energy, so counts and shares are approximate.", "A shell's centre is the mean energy of the middle 80% of its filled states, over all its element's atoms, and its marks are the means around their 10% and 90% points. Its count includes its share of the bonds, so a formally empty shell has one too.", "Energies are from the Fermi level, and states are counted down to −12 eV, or −17 for Sn 5s and Sn 5p. A shell may have gaps between its marks, so its centre is a mean and needn't be a level. Weight in a distant band can pull a mark far out, and the centre too.", "Densities of states are of both spins, and are converged to about 5%, except beside narrow peaks and in dips. Those at the Fermi level are averaged over about 0.1 eV, so beside a steep edge they take in its tail.", "The rest of the states lies in shells that aren't named, such as most elements' outer s, or in no orbital, as between the atoms. Most metals' empty p shells aren't projected on, so their neighbours' counts and shares take in part of that weight.", "These states are calculated without spin–orbit coupling, which would split Sn 5p."], "structure": {"cell": {"a": 6.565}, "sites": [["Ag", "4a", 0, 0, 0], ["Ag", "4c", 0.25, 0.25, 0.25], ["Pd", "4b", 0.5, 0.5, 0.5], ["Sn", "4d", 0.75, 0.75, 0.75]], "relaxed_in": "r²SCAN", "starting_structure": "a calculated one from the Open Quantum Materials Database"}, "values": {"filled_shells": {"Ag 4d": {"electrons_per_atom": 9.8, "centre_eV": -5.14, "lower_mark_eV": -6.2, "upper_mark_eV": -3.5}, "Pd 4d": {"electrons_per_atom": 9.5, "centre_eV": -2.9, "lower_mark_eV": -4.9, "upper_mark_eV": -1.6}, "Sn 5s": {"electrons_per_atom": 1.5, "centre_eV": -7.93, "lower_mark_eV": -9.5, "upper_mark_eV": -2.1}, "Sn 5p": {"electrons_per_atom": 3.0, "centre_eV": -3.55, "lower_mark_eV": -6.4, "upper_mark_eV": -0.6}}, "states_at_the_fermi_level_per_eV_per_atom": 0.31, "mean_states_per_eV_per_atom_in_ranges_from_the_fermi_level": {"−1.5 to 0 eV": 0.4, "−0.3 to 0 eV": 0.33, "0 to 0.3 eV": 0.31, "0 to 1.5 eV": 0.25}, "shares_at_the_fermi_level_percent": {"Sn 5p": 41, "Pd 4d": 21, "Ag 4d": 9, "Sn 5s": 9, "the rest": 20}, "states_at_the_fermi_level_per_eV_per_atom_of_its_element": {"Ag 4d": 0.056, "Pd 4d": 0.27, "Sn 5s": 0.11, "Sn 5p": 0.52}}, "ground_state": {"method": "r²SCAN", "program": "our DFT code", "energy_above_hull_meV_per_atom": 99, "magnetic_order": "none"}, "notes_on_the_results": {"notes": ["Within 1.5 eV of the Fermi level the density of states, per eV and atom and averaged over about 0.1 eV, is highest (0.52) at the lower end of that range. Within 1.5 eV of the Fermi level it is lowest (0.18) at the upper end of that range."]}, "run_times": {"this_property": ["Our DFT code, r²SCAN single point with density of states (4 atoms, 9×9×9 k-mesh, 17×17×17 k-mesh for the density of states): 23 s on 4 vCPUs (Intel Xeon)."]}}